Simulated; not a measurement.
{"formula": "CaIrO3", "space_group": "Cmcm", "property": "formation and cohesive energy", "units": {"formation energy": "eV per atom", "cohesive energy": "eV per atom"}, "notes": ["The measured volume is a single paper's, mostly at room temperature, and other papers' can differ from it by 1 or 2%.", "These energies are for 0 K, without zero-point motion, and without spin–orbit coupling unless their method names it.", "The starting structure is a measured one from the Crystallography Open Database, with 10 atoms in the primitive cell.", "Each ground state has the lowest of a few collinear magnetic orders, which needn't be the real crystal's.", "A method without structure_from relaxed the crystal itself. Its time sums all of its runs on this crystal, with any search of magnetic orders. A method with structure_from starts from that ground state, whose runs its time leaves out, and so does one with relaxed_again_from, which then relaxes the crystal by its own method. Runs on elements and free atoms, which many crystals share, are mostly left out too. Machines differ, so like runs' times can differ severalfold. K-points are counted before symmetry."], "notes_on_several_methods": [{"methods": ["BLYP", "PBE", "PBEsol", "revPBE", "RPBE", "BEEF-vdW", "optB86b-vdW", "optB88-vdW", "PBE+D3", "rev-vdW-DF2", "revPBE+D3", "rVV10", "vdW-DF-cx", "vdW-DF2", "vdW-DF3-opt2", "MS2", "revTPSS", "r²SCAN", "r²SCAN+D3", "r²SCAN+D4", "r²SCAN+rVV10", "r²SCAN+rVV10, corrected for spin–orbit coupling", "r²SCAN, corrected for spin–orbit coupling"], "note": "The ground state's runs didn't search the filling of the open d or f shell, so a state of lower energy, perhaps with a gap, may have been missed."}], "calculated": {"the local density approximation": [{"method": "LDA", "program": "our DFT code", "notes": ["Its PAW files were made for PBE, and in tests two programs' LDA formation energies typically differed by 0.01 eV per atom, and by 0.02 in oxides."], "values": {"formation energy": -2.061}, "volume_above_measured_percent": -4.7, "magnetic_order": "none", "vCPU_hours": 0.14, "longest_run": "Our DFT code, LDA relaxation (10 atoms, 400 k-points, 6 steps): 16 s on 4 vCPUs (AMD EPYC)"}], "GGAs": [{"method": "BLYP", "program": "our DFT code", "values": {"formation energy": -1.81}, "volume_above_measured_percent": 6.4, "magnetic_order": "antiferromagnetic", "vCPU_hours": 1.5, "longest_run": "Our DFT code, BLYP single point with band energies (20 atoms, 384 k-points, bands at 188 k-points, spin-polarised): 1.7 min on 16 vCPUs (Intel Xeon)"}, {"method": "PBE", "program": "our DFT code", "values": {"formation energy": -1.678}, "volume_above_measured_percent": 2.5, "magnetic_order": "antiferromagnetic", "vCPU_hours": 2.3, "longest_run": "Our DFT code, PBE single point (40 atoms, 48 k-points, spin-polarised, light settings): 2.3 min on 16 vCPUs (AMD EPYC)"}, {"method": "PBEsol", "program": "our DFT code", "values": {"formation energy": -1.775}, "volume_above_measured_percent": -1.6, "magnetic_order": "antiferromagnetic", "vCPU_hours": 1.2, "longest_run": "Our DFT code, PBEsol single point with band energies (20 atoms, 432 k-points, bands at 188 k-points, spin-polarised): 41 s on 16 vCPUs (AMD EPYC)"}, {"method": "revPBE", "program": "our DFT code", "values": {"formation energy": -1.513}, "volume_above_measured_percent": 4.8, "magnetic_order": "antiferromagnetic", "vCPU_hours": 1.4, "longest_run": "Our DFT code, revPBE single point with band energies (20 atoms, 384 k-points, bands at 188 k-points, spin-polarised): 64 s on 16 vCPUs (AMD EPYC)"}, {"method": "RPBE", "program": "our DFT code", "values": {"formation energy": -1.496}, "volume_above_measured_percent": 5.7, "magnetic_order": "antiferromagnetic", "vCPU_hours": 1.1, "longest_run": "Our DFT code, RPBE single point with band energies (20 atoms, 384 k-points, bands at 188 k-points, spin-polarised): 51 s on 16 vCPUs (AMD EPYC)"}], "GGAs with dispersion forces": [{"method": "BEEF-vdW", "program": "VASP 6.6.1", "values": {"formation energy": -1.71}, "volume_above_measured_percent": 4.1, "magnetic_order": "antiferromagnetic, undecided"}, {"method": "optB86b-vdW", "program": "VASP 6.6.1", "values": {"formation energy": -1.889}, "volume_above_measured_percent": 0.0, "magnetic_order": "antiferromagnetic, undecided"}, {"method": "optB88-vdW", "program": "VASP 6.6.1", "values": {"formation energy": -1.977}, "volume_above_measured_percent": 1.3, "magnetic_order": "antiferromagnetic, undecided"}, {"method": "PBE+D3", "program": "our DFT code", "values": {"formation energy": -1.749}, "volume_above_measured_percent": 0.2, "magnetic_order": "antiferromagnetic", "vCPU_hours": 1.9, "longest_run": "Our DFT code, PBE+D3 single point (20 atoms, 384 k-points, spin-polarised): 87 s on 16 vCPUs (AMD EPYC)"}, {"method": "rev-vdW-DF2", "program": "VASP 6.6.1", "values": {"formation energy": -1.871}, "volume_above_measured_percent": 0.2, "magnetic_order": "antiferromagnetic, undecided"}, {"method": "revPBE+D3", "program": "our DFT code", "values": {"formation energy": -1.655}, "volume_above_measured_percent": 0.1, "magnetic_order": "antiferromagnetic", "vCPU_hours": 1.1, "longest_run": "Our DFT code, revPBE+D3 single point with band energies (20 atoms, 384 k-points, bands at 188 k-points, spin-polarised): 45 s on 16 vCPUs (AMD EPYC)"}, {"method": "rVV10", "program": "VASP 6.6.1", "values": {"formation energy": -1.924}, "volume_above_measured_percent": 3.7, "magnetic_order": "antiferromagnetic"}, {"method": "vdW-DF-cx", "program": "VASP 6.6.1", "values": {"formation energy": -1.829}, "volume_above_measured_percent": -1.1, "magnetic_order": "antiferromagnetic, undecided"}, {"method": "vdW-DF2", "program": "VASP 6.6.1", "values": {"formation energy": -2.043}, "volume_above_measured_percent": 8.3, "magnetic_order": "antiferromagnetic, undecided"}, {"method": "vdW-DF3-opt2", "program": "VASP 6.6.1", "values": {"formation energy": -1.91}, "volume_above_measured_percent": -0.3, "magnetic_order": "antiferromagnetic, undecided"}], "meta-GGAs": [{"method": "LAK", "program": "VASP 6.6.1", "values": {"formation energy": -1.974}, "volume_above_measured_percent": 2.7, "magnetic_order": "antiferromagnetic"}, {"method": "MS2", "program": "VASP 6.6.1", "notes": ["In our tests on magnetic metals, MS2's runs in VASP on one structure settled in states up to 0.17 eV per atom apart."], "values": {"formation energy": -1.723}, "volume_above_measured_percent": -0.3, "magnetic_order": "antiferromagnetic, undecided"}, {"method": "revTPSS", "program": "VASP 6.6.1", "notes": ["In our tests this functional took one or more elements, which it isn't run on, to energies that seem too low by over 0.1 eV per atom. A compound could do the same."], "values": {"formation energy": -1.683}, "volume_above_measured_percent": 0.1, "magnetic_order": "antiferromagnetic"}, {"method": "r²SCAN", "program": "our DFT code", "values": {"formation energy": -1.901, "cohesive energy": 5.45}, "volume_above_measured_percent": -0.1, "magnetic_order": "antiferromagnetic, undecided", "vCPU_hours": 2.2, "H100_GPU_hours": 0.0023, "longest_run": "Our DFT code, r²SCAN single point (20 atoms, 432 k-points, spin-polarised): 6.2 min on 4 vCPUs (AMD EPYC 7R43)"}, {"method": "r²SCAN", "program": "VASP 6.6.1", "values": {"formation energy": -1.911, "cohesive energy": 5.43}, "volume_above_measured_percent": -0.1, "magnetic_order": "ferromagnetic, undecided"}, {"method": "r²SCAN+D3", "program": "our DFT code", "values": {"formation energy": -1.938}, "volume_above_measured_percent": -1.2, "magnetic_order": "antiferromagnetic, undecided", "vCPU_hours": 2.2, "longest_run": "Our DFT code, r²SCAN+D3 single point with band energies (20 atoms, 432 k-points, bands at 188 k-points, spin-polarised): 62 s on 16 vCPUs (AMD EPYC)"}, {"method": "r²SCAN+D4", "program": "our DFT code", "values": {"formation energy": -1.928}, "volume_above_measured_percent": -0.9, "magnetic_order": "antiferromagnetic, undecided", "vCPU_hours": 2.5, "longest_run": "Our DFT code, r²SCAN+D4 single point (20 atoms, 432 k-points, spin-polarised): 1.8 min on 16 vCPUs (Intel Xeon)"}, {"method": "r²SCAN+rVV10", "program": "our DFT code", "values": {"formation energy": -1.952, "cohesive energy": 5.62}, "volume_above_measured_percent": -1.2, "magnetic_order": "antiferromagnetic, undecided", "vCPU_hours": 2.8, "longest_run": "Our DFT code, r²SCAN+rVV10 single point with band energies (20 atoms, 432 k-points, bands at 188 k-points, spin-polarised): 79 s on 16 vCPUs (AMD EPYC)"}, {"method": "SCAN", "program": "VASP 6.6.1", "values": {"formation energy": -1.932}, "volume_above_measured_percent": -0.8, "magnetic_order": "antiferromagnetic"}, {"method": "r²SCAN+rVV10, corrected for spin–orbit coupling", "program": "our DFT code", "structure_from": "r²SCAN+rVV10", "spin_orbit_shift_from": {"formation energy": "r²SCAN+rVV10+SOC in our DFT code"}, "values": {"formation energy": -1.971}, "vCPU_hours": 1.5, "longest_run": "Our DFT code, r²SCAN+rVV10+SOC single point with density of states (20 atoms, 108 k-points, 864-point k-mesh for the density of states): 3.6 min on 16 vCPUs (AMD EPYC)"}, {"method": "r²SCAN, corrected for spin–orbit coupling", "program": "our DFT code", "structure_from": "r²SCAN", "spin_orbit_shift_from": {"formation energy": "r²SCAN+SOC in our DFT code"}, "values": {"formation energy": -1.92}, "vCPU_hours": 1.2, "longest_run": "Our DFT code, r²SCAN+SOC single point with band energies (20 atoms, 108 k-points, bands at 12 k-points): 4.2 min on 4 vCPUs (AMD EPYC 9R45)"}], "hybrid functionals": [{"method": "B3LYP", "program": "our DFT code", "values": {"formation energy": -1.903}, "volume_above_measured_percent": 2.9, "magnetic_order": "antiferromagnetic, undecided", "vCPU_hours": 100, "H100_GPU_hours": 0.0011, "longest_run": "Our DFT code, B3LYP relaxation (20 atoms, 96 k-points, spin-polarised, 7 steps): 65 min on 32 vCPUs (AMD EPYC)"}, {"method": "HSE06", "program": "our DFT code", "values": {"formation energy": -1.731}, "volume_above_measured_percent": -0.5, "magnetic_order": "antiferromagnetic, undecided", "vCPU_hours": 62, "H100_GPU_hours": 0.0011, "longest_run": "Our DFT code, HSE06 relaxation (20 atoms, 96 k-points, spin-polarised, 6 steps): 33 min on 32 vCPUs (Intel Xeon)"}, {"method": "HSE06+D3", "program": "our DFT code", "values": {"formation energy": -1.794}, "volume_above_measured_percent": -3.1, "magnetic_order": "antiferromagnetic, undecided", "vCPU_hours": 56, "longest_run": "Our DFT code, HSE06+D3 relaxation (20 atoms, 96 k-points, spin-polarised, 6 steps): 37 min on 16 vCPUs (AMD EPYC)"}, {"method": "HSEsol", "program": "our DFT code", "values": {"formation energy": -1.825}, "volume_above_measured_percent": -3.1, "magnetic_order": "antiferromagnetic, undecided", "vCPU_hours": 107, "H100_GPU_hours": 0.0011, "longest_run": "Our DFT code, HSEsol relaxation (20 atoms, 96 k-points, spin-polarised, 6 steps): 32 min on 32 vCPUs (Intel Xeon)"}, {"method": "PBE0", "program": "our DFT code", "values": {"formation energy": -1.759}, "volume_above_measured_percent": -0.5, "magnetic_order": "antiferromagnetic, undecided", "vCPU_hours": 99, "H100_GPU_hours": 0.0011, "longest_run": "Our DFT code, PBE0 relaxation (20 atoms, 96 k-points, spin-polarised, 7 steps): 54 min on 32 vCPUs (Intel Xeon)"}, {"method": "r²SCAN0", "program": "our DFT code", "values": {"formation energy": -1.919}, "volume_above_measured_percent": -1.8, "magnetic_order": "antiferromagnetic", "vCPU_hours": 51, "H100_GPU_hours": 0.0011, "longest_run": "Our DFT code, r²SCAN0 relaxation (20 atoms, 96 k-points, spin-polarised, 7 steps): 22 min on 32 vCPUs (AMD EPYC)"}, {"method": "r²SCANh", "program": "our DFT code", "values": {"formation energy": -1.899}, "volume_above_measured_percent": -0.8, "magnetic_order": "antiferromagnetic, undecided", "vCPU_hours": 100, "H100_GPU_hours": 0.0011, "longest_run": "Our DFT code, r²SCANh relaxation (20 atoms, 96 k-points, spin-polarised, 7 steps): 52 min on 32 vCPUs (Intel Xeon)"}, {"method": "HSE06, corrected for spin–orbit coupling", "program": "our DFT code", "structure_from": "HSE06", "spin_orbit_shift_from": {"formation energy": "r²SCAN+SOC in our DFT code"}, "values": {"formation energy": -1.754}, "vCPU_hours": 1.2, "longest_run": "Our DFT code, r²SCAN+SOC single point with density of states (20 atoms, 90 k-points, 720-point k-mesh for the density of states): 4.6 min on 16 vCPUs (AMD EPYC)"}]}, "without_a_value": [{"methods": ["AM05 in VASP"], "why": "It ran, and gave no value of this that we count. Its report says: Elemental O couldn't be calculated in AM05, so there is no formation energy."}, {"methods": ["OFR2 in VASP"], "why": "Our set-up doesn't run it."}]}